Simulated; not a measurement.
{"series": "added HBr (1/6 for each (1×1) cell), on bare (110) faces of the class: compound semiconductor", "what_changes": "the material, and with it the slab's cell and thickness", "about": "These values are gathered from the members' own records, and the series may have further members that aren't given here. A pair of members is compared in the methods that have both. The methods disagree on it if two put it in opposite orders, each by more than any stated margin, and it's otherwise too close to tell if one is within that margin. Signs are counted likewise. A percentage is null where the mean size is within the margin. Agreement between methods doesn't show that they're right.", "quantities": [{"quantity": "the mean energy of HBr(g) → HBr(surface, split or whole), in eV", "methods_and_checks": ["r²SCAN+rVV10, on the lowest structures that a search on learned potentials and DFT's relaxations found. A mean or a change counts from the starting surface. RPBE, rev-vdW-DF2 and HSE06 are single points on the r²SCAN+rVV10 structures and lattice, and of those only rev-vdW-DF2 has dispersion. The cell keeps the untreated lattice, so a modified layer can be strained. Energies have no zero-point, thermal or spin–orbit terms, and none is a barrier. Against measurements, r²SCAN+rVV10 overbound atoms on metals by a mean 12% of their bonds (28% for halogens), where RPBE erred by 5%, and its shifts of levels were off by 38%. Both missed our marks. No binding energy was checked on a semiconductor."], "members": [{"member": "bare GaAs(110), at 0.7 per nm²", "note": "The added atoms lie on the surface, and break none of its back bonds. Still whole: 0 of the 1 HBr.", "r²SCAN+rVV10": -1.46, "RPBE": -0.82, "rev-vdW-DF2": -1.26, "HSE06": -1.19}, {"member": "bare InP(110), at 0.7 per nm²", "note": "The added atoms lie on the surface, and break none of its back bonds. Still whole: 0 of the 1 HBr.", "r²SCAN+rVV10": -1.74, "RPBE": -1.16, "rev-vdW-DF2": -1.56, "HSE06": -1.5}], "agreement": {"margin": 0.03, "all methods": {"on_each_member's_sign": {"agree": 2, "disagree": 0}, "on_each_pair's_order": {"agree": 1, "disagree": 0}}, "RPBE against r²SCAN+rVV10": {"on_each_member's_sign": {"agree": 2, "disagree": 0}, "on_each_pair's_order": {"agree": 1, "disagree": 0}, "mean_difference": 0.61, "mean_absolute_difference_as_percent_of_the_mean_size": 38.1, "mean_absolute_difference_in_changes_between_members_as_percent_of_their_mean_size": 21.4}, "rev-vdW-DF2 against r²SCAN+rVV10": {"on_each_member's_sign": {"agree": 2, "disagree": 0}, "on_each_pair's_order": {"agree": 1, "disagree": 0}, "mean_difference": 0.19, "mean_absolute_difference_as_percent_of_the_mean_size": 11.9, "mean_absolute_difference_in_changes_between_members_as_percent_of_their_mean_size": 7.1}, "HSE06 against r²SCAN+rVV10": {"on_each_member's_sign": {"agree": 2, "disagree": 0}, "on_each_pair's_order": {"agree": 1, "disagree": 0}, "mean_difference": 0.255, "mean_absolute_difference_as_percent_of_the_mean_size": 15.9, "mean_absolute_difference_in_changes_between_members_as_percent_of_their_mean_size": 10.7}}}, {"quantity": "the rise of the vacuum level over the slab's inside, in eV", "methods_and_checks": ["r²SCAN+rVV10, on the lowest structures that a search on learned potentials and DFT's relaxations found. A mean or a change counts from the starting surface. RPBE, rev-vdW-DF2 and HSE06 are single points on the r²SCAN+rVV10 structures and lattice, and of those only rev-vdW-DF2 has dispersion. The cell keeps the untreated lattice, so a modified layer can be strained. Energies have no zero-point, thermal or spin–orbit terms, and none is a barrier. Against measurements, r²SCAN+rVV10 overbound atoms on metals by a mean 12% of their bonds (28% for halogens), where RPBE erred by 5%, and its shifts of levels were off by 38%. Both missed our marks. No binding energy was checked on a semiconductor."], "members": [{"member": "bare GaAs(110), at 0.7 per nm²", "r²SCAN+rVV10": 0.24, "RPBE": 0.25, "rev-vdW-DF2": 0.24, "HSE06": 0.26}, {"member": "bare InP(110), at 0.7 per nm²", "r²SCAN+rVV10": 0.29, "RPBE": 0.29, "rev-vdW-DF2": 0.28, "HSE06": 0.3}], "agreement": {"margin": 0.03, "all methods": {"on_each_member's_sign": {"agree": 2, "disagree": 0}, "on_each_pair's_order": {"agree": 1, "disagree": 0}}, "RPBE against r²SCAN+rVV10": {"on_each_member's_sign": {"agree": 2, "disagree": 0}, "on_each_pair's_order": {"agree": 1, "disagree": 0}, "mean_difference": 0.005, "mean_absolute_difference_as_percent_of_the_mean_size": 1.9, "mean_absolute_difference_in_changes_between_members_as_percent_of_their_mean_size": 20.0}, "rev-vdW-DF2 against r²SCAN+rVV10": {"on_each_member's_sign": {"agree": 2, "disagree": 0}, "on_each_pair's_order": {"agree": 1, "disagree": 0}, "mean_difference": -0.005, "mean_absolute_difference_as_percent_of_the_mean_size": 1.9, "mean_absolute_difference_in_changes_between_members_as_percent_of_their_mean_size": 20.0}, "HSE06 against r²SCAN+rVV10": {"on_each_member's_sign": {"agree": 2, "disagree": 0}, "on_each_pair's_order": {"agree": 1, "disagree": 0}, "mean_difference": 0.015, "mean_absolute_difference_as_percent_of_the_mean_size": 5.7, "mean_absolute_difference_in_changes_between_members_as_percent_of_their_mean_size": 20.0}}}]}